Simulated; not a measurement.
{"film": "amorphous In–Zn oxide (In:Zn = 2:1)", "defect": "none", "method": "Plane-wave PAW DFT in VASP 6.6.1, with the potentials In_d, Ga_d_GW, Zn, O and H, at 450 eV, in a periodic amorphous cell of about 72 metal atoms, made self-consistent at the one k-point (¼, ¼, ¼). Each run begins with a rough one in PBEsol, which in a charged cell gives a BRMIX warning, as it starts from neutral atoms. Every run is a single point at a structure that r²SCAN relaxed in our DFT code, in a cell that a learned potential had quenched. r²SCAN and LAK are meta-GGAs, and HSE06 is a screened hybrid. A shift is a core electron's binding energy, as XPS sees it, less its element's mean in the perfect cell. An initial-state shift has no hole, and is that of the depth of r²SCAN's 1s level, for the metals too. A shift with the hole comes from the cost in total energy of taking an electron from one atom's O 1s, In 3d, Ga 2p or Zn 2p shell and out of the cell, while the valence electrons relax, without spin, and the atoms and the other core electrons are held. That cost less the 1s level's depth is set against its mean over eight O, or two atoms of that metal, drawn at random from the perfect cell, and the difference is added to the initial-state shift. So a cell's drawn atoms of one element have the same mean shift in every method, and the methods' agreement on the metals is partly by construction. The crystals were relaxed in r²SCAN in VASP, and then run likewise. In, Ga and Zn count as bonded to O within 2.65, 2.35 and 2.5 Å, and to H within 2.45, 2.2 and 2.25, and H to O within 1.3.", "film's_making": "The film is modelled by 8 cubic, periodic and stoichiometric cells of 168 atoms, with no surface and no hydrogen of their own. A learned potential cooled each from a melt, at 30 K/ps from 1,900 to 700 K, at no pressure. Most compositions were cooled more slowly, but those like this one then tend to crystallise. r²SCAN relaxed the cells to zero pressure, though a cube keeps a shear stress of about 1 GPa, and aged them: it put a vacancy (neutral, and +2) or a proton at each O, or a hydride beside each metal atom, relaxed, undid that and relaxed again, and kept any form that was over 0.04 eV lower with no O–O or metal–metal bond. A wider search can still find lower ones. A sputtered or ALD film isn't made so, and its structure may differ.", "known_errors": "An initial-state shift can have the wrong sign beside a defect: in our first 450 or so defects, r²SCAN's hole added 0.4 to 1.0 eV at a hydroxyl, and took 0.3 to 1.0 eV from a metal with trapped electrons, 0.2 ± 0.1 from a hydride's metal and 0.1 ± 0.2 from an O beside a vacancy. Beside a charged defect that was alone, with no free carriers, the shifts would be roughly 0.2 eV higher for each positive charge and lower for each negative one, which can be 100% of them, and that isn't added. The few drawn atoms leave the zero of the shifts with a hole unsure by about 0.04 eV, or 8% of a shift of 0.5 eV. In five defects' cells, a cutoff of 600 eV or four k-points moved r²SCAN's shifts by at most 0.01 eV, or 2% of their mean size. Between gases, such shifts were within about 5% of those of PySCF with all electrons, though each metal had only two or three gases. No larger cell was tried, and no second code has repeated a film.", "lab_check": "Against hydroxyls' measured O 1s shifts in eight crystalline hydroxides and oxyhydroxides, r²SCAN's were 14% (0.16 eV) off on average, mostly too small, which passes our bar of 25%. LAK's and HSE06's were 12% off. In amorphous InGaZnO₄, ZnGa₂O₄ and ZnAl₂O₄, seven separations of O 1s from a metal's line, less the same in that metal's own oxide, were 92% (0.23 eV) off in r²SCAN, which misses that bar, though the sources themselves scatter by 0.1 to 0.3 eV. The shifts of metal–metal bonds in GaSe and InSe had the right sign and were 33% too small, but are too few for a test. No shift at a vacancy or a hydride was checked.", "series": "XPS shifts: perfect cells of amorphous In–Zn oxide (In:Zn = 2:1)", "cell": {"name": "cell 7", "atoms": "In48 Zn24 O96", "side_Å": 13.01, "film's_density_g/cm³": 6.48}, "atoms": [{"line": "In 3d of atom 4", "neighbours": "O at 2.11, 2.16, 2.17, 2.19, 2.22 and 2.25 Å; nearest metal In at 3.17 Å", "initial-state_shift_in_r²SCAN_eV": -0.34, "shift_with_the_hole_eV": {"r²SCAN": -0.32, "LAK": -0.33, "HSE06": -0.32}}, {"line": "In 3d of atom 20", "neighbours": "O at 2.09, 2.09, 2.18, 2.19, 2.27 and 2.55 Å; nearest metal In at 3.28 Å", "initial-state_shift_in_r²SCAN_eV": -0.06, "shift_with_the_hole_eV": {"r²SCAN": -0.09, "LAK": -0.07, "HSE06": -0.08}}, {"line": "Zn 2p of atom 54", "neighbours": "O at 1.95, 1.97, 2.01 and 2.14 Å; nearest metal In at 3.12 Å", "initial-state_shift_in_r²SCAN_eV": 0.1, "shift_with_the_hole_eV": {"r²SCAN": 0.1, "LAK": 0.09, "HSE06": 0.12}}, {"line": "Zn 2p of atom 58", "neighbours": "O at 1.97, 1.98, 2.03 and 2.04 Å; nearest metal Zn at 3.03 Å", "initial-state_shift_in_r²SCAN_eV": -0.03, "shift_with_the_hole_eV": {"r²SCAN": -0.03, "LAK": -0.01, "HSE06": -0.04}}, {"line": "O 1s of atom 75", "neighbours_(and_how_many_O_each_metal_has)": "Zn at 1.92 Å (4 O), Zn at 2.02 Å (5 O), In at 2.15 Å (5 O), In at 2.23 Å (6 O)", "initial-state_shift_in_r²SCAN_eV": 0.34, "shift_with_the_hole_eV": {"r²SCAN": 0.38, "LAK": 0.35, "HSE06": 0.37}}, {"line": "O 1s of atom 91", "neighbours_(and_how_many_O_each_metal_has)": "Zn at 1.90 Å (4 O), In at 2.18 Å (5 O), In at 2.22 Å (6 O), In at 2.40 Å (6 O)", "initial-state_shift_in_r²SCAN_eV": 0.48, "shift_with_the_hole_eV": {"r²SCAN": 0.43, "LAK": 0.45, "HSE06": 0.43}}, {"line": "O 1s of atom 93", "neighbours_(and_how_many_O_each_metal_has)": "Zn at 1.89 Å (4 O), In at 2.12 Å (5 O), Zn at 2.13 Å (5 O), In at 2.32 Å (6 O)", "initial-state_shift_in_r²SCAN_eV": 0.36, "shift_with_the_hole_eV": {"r²SCAN": 0.34, "LAK": 0.34, "HSE06": 0.33}}, {"line": "O 1s of atom 100", "neighbours_(and_how_many_O_each_metal_has)": "In at 2.00 Å (4 O), In at 2.08 Å (5 O), In at 2.11 Å (5 O)", "initial-state_shift_in_r²SCAN_eV": -0.1, "shift_with_the_hole_eV": {"r²SCAN": 0.05, "LAK": 0.05, "HSE06": 0.06}}, {"line": "O 1s of atom 114", "neighbours_(and_how_many_O_each_metal_has)": "In at 2.09 Å (5 O), In at 2.17 Å (5 O), In at 2.19 Å (6 O), In at 2.35 Å (6 O)", "initial-state_shift_in_r²SCAN_eV": 0.48, "shift_with_the_hole_eV": {"r²SCAN": 0.43, "LAK": 0.44, "HSE06": 0.46}}, {"line": "O 1s of atom 125", "neighbours_(and_how_many_O_each_metal_has)": "In at 2.04 Å (5 O), In at 2.16 Å (5 O), In at 2.17 Å (5 O)", "initial-state_shift_in_r²SCAN_eV": -0.05, "shift_with_the_hole_eV": {"r²SCAN": -0.11, "LAK": -0.1, "HSE06": -0.1}}, {"line": "O 1s of atom 136", "neighbours_(and_how_many_O_each_metal_has)": "Zn at 1.96 Å (4 O), Zn at 2.00 Å (5 O), In at 2.14 Å (4 O), In at 2.42 Å (6 O)", "initial-state_shift_in_r²SCAN_eV": 0.07, "shift_with_the_hole_eV": {"r²SCAN": 0.02, "LAK": -0.01, "HSE06": 0.0}}, {"line": "O 1s of atom 165", "neighbours_(and_how_many_O_each_metal_has)": "In at 2.06 Å (5 O), In at 2.09 Å (6 O), In at 2.15 Å (6 O)", "initial-state_shift_in_r²SCAN_eV": -0.17, "shift_with_the_hole_eV": {"r²SCAN": -0.14, "LAK": -0.13, "HSE06": -0.14}}], "initial-state_shifts_of_all_its_atoms_in_r²SCAN_eV": {"In": {"atoms": 48, "standard_deviation": 0.26, "least": -0.56, "most": 0.75, "mean_by_neighbours,_where_three_or_more_have_them": {"the 4 with 4 O": 0.33, "the 21 with 5 O": -0.03, "the 23 with 6 O": -0.03}}, "Zn": {"atoms": 24, "standard_deviation": 0.14, "least": -0.26, "most": 0.26, "mean_by_neighbours,_where_three_or_more_have_them": {"the 15 with 4 O": 0.01, "the 9 with 5 O": -0.02}}, "O": {"atoms": 96, "standard_deviation": 0.3, "least": -0.73, "most": 0.89, "mean_by_neighbours,_where_three_or_more_have_them": {"the 5 with In2Zn": -0.02, "the 26 with In2Zn2": 0.04, "the 13 with In3": -0.19, "the 29 with In3Zn": -0.02, "the 16 with In4": 0.15, "the 5 with InZn3": 0.01}}}, "mean_binding_energy_of_O_1s_less_a_metal_line's,_less_the_same_in_its_crystalline_oxide_eV": {"In 3d, against In₂O₃": {"r²SCAN": -0.12, "LAK": -0.12, "HSE06": -0.12}, "Zn 2p, against ZnO": {"r²SCAN": -0.51, "LAK": -0.49, "HSE06": -0.45}}, "mean_seconds_for_one_hole_on_16_vCPUs,_with_the_last_two_starting_from_r²SCAN's_orbitals": {"the start in PBEsol": 250, "r²SCAN": 545, "LAK": 565, "HSE06": 2224}, "run_times": ["r²SCAN ground state, with core levels and field gradients, in VASP (168 atoms): 639 s on 16 vCPUs (AMD EPYC).", "single points with a core hole in r²SCAN, then LAK, then HSE06, in VASP, 12 runs (168 atoms): 2,289 to 4,812 s each on 16 vCPUs (AMD EPYC, Intel Xeon).", "LAK ground state, with core levels and field gradients, in VASP (168 atoms): 770 s on 16 vCPUs (Intel Xeon).", "HSE06 ground state, with core levels and field gradients, in VASP (168 atoms): 2,615 s on 16 vCPUs (AMD EPYC)."]}